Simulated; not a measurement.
{"formula": "HoMnO3", "space_group": "P6_3cm", "property": "formation and cohesive energy", "units": {"formation energy": "eV per atom"}, "notes": ["The measured volume is a single paper's, mostly at room temperature, and other papers' can differ from it by 1 or 2%.", "These energies are for 0 K, without zero-point motion, and without spin–orbit coupling unless their method names it.", "The starting structure is a measured one from the Crystallography Open Database, with 30 atoms in the primitive cell.", "Our PAW files hold the 4f electrons of Ho in the core, as those of a trivalent ion, so its 4f moments and levels are left out unless a method treats that shell by name.", "The ground states with a U are in r²SCAN+U (U = 1.7 eV on Mn) and PBE+U (U = 3.9 eV on Mn).", "Each ground state has the lowest of a few collinear magnetic orders, which needn't be the real crystal's.", "A method without structure_from relaxed the crystal itself. Its time sums all of its runs on this crystal, with any search of magnetic orders. A method with structure_from starts from that ground state, whose runs its time leaves out, and so does one with relaxed_again_from, which then relaxes the crystal by its own method. Runs on elements and free atoms, which many crystals share, are mostly left out too. Machines differ, so like runs' times can differ severalfold. K-points are counted before symmetry."], "calculated": {"the local density approximation": [{"method": "LDA", "program": "our DFT code", "notes": ["Its PAW files were made for PBE, and in tests two programs' LDA formation energies typically differed by 0.01 eV per atom, and by 0.02 in oxides."], "values": {"formation energy": -2.932}, "volume_above_measured_percent": -7.3, "magnetic_order": "antiferromagnetic, undecided", "vCPU_hours": 14, "longest_run": "Our DFT code, LDA single point with band energies (30 atoms, 192 k-points, bands at 208 k-points, spin-polarised): 7.3 min on 16 vCPUs (Intel Xeon)"}], "GGAs": [{"method": "BLYP", "program": "our DFT code", "values": {"formation energy": -2.833}, "volume_above_measured_percent": 3.2, "magnetic_order": "antiferromagnetic, undecided", "vCPU_hours": 13, "longest_run": "Our DFT code, BLYP relaxation (60 atoms, 24 k-points, spin-polarised, 9 steps): 13 min on 16 vCPUs (Intel Xeon)"}, {"method": "PBE", "program": "our DFT code", "values": {"formation energy": -2.678}, "volume_above_measured_percent": 0.0, "magnetic_order": "antiferromagnetic, undecided", "vCPU_hours": 12, "longest_run": "Our DFT code, PBE relaxation (60 atoms, 24 k-points, spin-polarised, 10 steps): 7.0 min on 16 vCPUs (Intel Xeon)"}, {"method": "PBEsol", "program": "our DFT code", "values": {"formation energy": -2.727}, "volume_above_measured_percent": -4.0, "magnetic_order": "antiferromagnetic, undecided", "vCPU_hours": 15, "longest_run": "Our DFT code, PBEsol relaxation (60 atoms, 45 k-points, spin-polarised, 9 steps): 9.6 min on 16 vCPUs (Intel Xeon)"}, {"method": "revPBE", "program": "our DFT code", "values": {"formation energy": -2.55}, "volume_above_measured_percent": 2.3, "magnetic_order": "ferrimagnetic, undecided", "vCPU_hours": 13, "longest_run": "Our DFT code, revPBE relaxation (30 atoms, 75 k-points, spin-polarised, 6 steps): 10 min on 16 vCPUs (Intel Xeon)"}, {"method": "RPBE", "program": "our DFT code", "values": {"formation energy": -2.546}, "volume_above_measured_percent": 3.1, "magnetic_order": "ferrimagnetic, undecided", "vCPU_hours": 12, "longest_run": "Our DFT code, RPBE relaxation (60 atoms, 24 k-points, spin-polarised, 10 steps): 7.6 min on 16 vCPUs (Intel Xeon)"}], "GGAs with dispersion forces": [{"method": "BEEF-vdW", "program": "VASP 6.6.1", "values": {"formation energy": -2.748}, "volume_above_measured_percent": 1.9, "magnetic_order": "ferrimagnetic, undecided"}, {"method": "optB86b-vdW", "program": "VASP 6.6.1", "values": {"formation energy": -2.869}, "volume_above_measured_percent": -2.0, "magnetic_order": "antiferromagnetic, undecided"}, {"method": "optB88-vdW", "program": "VASP 6.6.1", "values": {"formation energy": -2.962}, "volume_above_measured_percent": -0.9, "magnetic_order": "ferrimagnetic, undecided"}, {"method": "PBE+D3", "program": "our DFT code", "values": {"formation energy": -2.741}, "volume_above_measured_percent": -1.7, "magnetic_order": "antiferromagnetic, undecided", "vCPU_hours": 9.1, "longest_run": "Our DFT code, PBE+D3 relaxation (60 atoms, 24 k-points, spin-polarised, 9 steps): 6.6 min on 16 vCPUs (Intel Xeon)"}, {"method": "rev-vdW-DF2", "program": "VASP 6.6.1", "values": {"formation energy": -2.855}, "volume_above_measured_percent": -1.8, "magnetic_order": "antiferromagnetic, undecided"}, {"method": "revPBE+D3", "program": "our DFT code", "values": {"formation energy": -2.662}, "volume_above_measured_percent": -1.2, "magnetic_order": "ferrimagnetic, undecided", "vCPU_hours": 9.8, "longest_run": "Our DFT code, revPBE+D3 relaxation (60 atoms, 24 k-points, spin-polarised, 9 steps): 6.5 min on 16 vCPUs (AMD EPYC)"}, {"method": "rVV10", "program": "VASP 6.6.1", "values": {"formation energy": -2.879}, "volume_above_measured_percent": 1.3, "magnetic_order": "antiferromagnetic, undecided"}, {"method": "vdW-DF-cx", "program": "VASP 6.6.1", "values": {"formation energy": -2.807}, "volume_above_measured_percent": -3.0, "magnetic_order": "antiferromagnetic, undecided", "notes_on_the_results": {"notes": ["Its formation energy is from hcp Ho (space group P6_3/mmc), antiferromagnetic fcc Mn (space group Fm-3m, not its usual form) and O₂ molecules."]}}, {"method": "vdW-DF2", "program": "VASP 6.6.1", "values": {"formation energy": -3.031}, "volume_above_measured_percent": 5.5, "magnetic_order": "antiferromagnetic, undecided"}, {"method": "vdW-DF3-opt2", "program": "VASP 6.6.1", "values": {"formation energy": -2.887}, "volume_above_measured_percent": -2.3, "magnetic_order": "antiferromagnetic, undecided", "notes_on_the_results": {"notes": ["Its formation energy is from hcp Ho (space group P6_3/mmc), antiferromagnetic fcc Mn (space group Fm-3m, not its usual form) and O₂ molecules."]}}], "meta-GGAs": [{"method": "LAK", "program": "VASP 6.6.1", "values": {"formation energy": -3.087}, "volume_above_measured_percent": 1.1, "magnetic_order": "ferrimagnetic, undecided", "notes_on_the_results": {"notes": ["Its formation energy is from hcp Ho (space group P6_3/mmc, with weak ferromagnetic 5d moments in LAK), antiferromagnetic δ-Mn (space group Im-3m, not its usual form) and O₂ molecules."]}}, {"method": "MS2", "program": "VASP 6.6.1", "values": {"formation energy": -2.858}, "volume_above_measured_percent": -2.9, "magnetic_order": "antiferromagnetic, undecided", "notes_on_the_results": {"notes": ["Its formation energy is from hcp Ho (space group P6_3/mmc), antiferromagnetic distorted δ-Mn (space group I4/mmm, not its usual form) and O₂ molecules."]}}, {"method": "revTPSS", "program": "VASP 6.6.1", "notes": ["In our tests this functional took one or more elements, which it isn't run on, to energies that seem too low by over 0.1 eV per atom. A compound could do the same."], "values": {"formation energy": -2.716}, "volume_above_measured_percent": -1.6, "magnetic_order": "ferrimagnetic, undecided"}, {"method": "r²SCAN", "program": "our DFT code", "values": {}, "volume_above_measured_percent": -2.0, "magnetic_order": "ferrimagnetic, undecided", "vCPU_hours": 6.8, "longest_run": "Our DFT code, r²SCAN single point (60 atoms, 72 k-points, spin-polarised): 3.5 min on 16 vCPUs (AMD EPYC)", "notes_on_the_results": {"notes": ["Its formation energy is from hcp Ho (space group P6_3/mmc; taken without spin, though weak 5d moments would lower it by about 20 meV per atom), antiferromagnetic δ-Mn (space group Im-3m, lower in r²SCAN than its usual form) and O₂ molecules."]}}, {"method": "r²SCAN", "program": "VASP 6.6.1", "values": {}, "volume_above_measured_percent": -1.8, "magnetic_order": "ferrimagnetic, undecided", "notes_on_the_results": {"notes": ["Its formation energy is from hcp Ho (space group P6_3/mmc; taken without spin, though weak 5d moments would lower it by about 20 meV per atom), antiferromagnetic δ-Mn (space group Im-3m, lower in r²SCAN than its usual form) and O₂ molecules."]}}, {"method": "r²SCAN+D3", "program": "our DFT code", "values": {"formation energy": -3.111}, "volume_above_measured_percent": -2.7, "magnetic_order": "ferrimagnetic, undecided", "vCPU_hours": 6.3, "longest_run": "Our DFT code, r²SCAN+D3 single point (60 atoms, 54 k-points, spin-polarised, light settings): 4.8 min on 16 vCPUs (Intel Xeon)", "notes_on_the_results": {"notes": ["Its formation energy is from hcp Ho (space group P6_3/mmc, with weak ferromagnetic 5d moments in r²SCAN+D3), antiferromagnetic δ-Mn (space group Im-3m, not its usual form) and O₂ molecules."]}}, {"method": "r²SCAN+D4", "program": "our DFT code", "values": {"formation energy": -3.124}, "volume_above_measured_percent": -2.6, "magnetic_order": "ferrimagnetic, undecided", "vCPU_hours": 6.6, "longest_run": "Our DFT code, r²SCAN+D4 relaxation (30 atoms, 144 k-points, spin-polarised, 6 steps): 3.2 min on 16 vCPUs (Intel Xeon)", "notes_on_the_results": {"notes": ["Its formation energy is from hcp Ho (space group P6_3/mmc, with weak ferromagnetic 5d moments in r²SCAN+D4), antiferromagnetic δ-Mn (space group Im-3m, not its usual form) and O₂ molecules."]}}, {"method": "r²SCAN+rVV10", "program": "our DFT code", "values": {}, "volume_above_measured_percent": -2.9, "magnetic_order": "ferrimagnetic, undecided", "vCPU_hours": 6.6, "longest_run": "Our DFT code, r²SCAN+rVV10 single point (60 atoms, 72 k-points, spin-polarised): 2.8 min on 16 vCPUs (Intel Xeon)", "notes_on_the_results": {"notes": ["Its formation energy is from hcp Ho (space group P6_3/mmc; taken without spin, though weak 5d moments would lower it by about 20 meV per atom), antiferromagnetic δ-Mn (space group Im-3m, lower in r²SCAN+rVV10 than its usual form) and O₂ molecules."]}}, {"method": "SCAN", "program": "VASP 6.6.1", "values": {"formation energy": -3.078}, "volume_above_measured_percent": -2.8, "magnetic_order": "ferrimagnetic, undecided", "notes_on_the_results": {"notes": ["Its formation energy is from hcp Ho (space group P6_3/mmc, with weak ferromagnetic 5d moments in SCAN), antiferromagnetic δ-Mn (space group Im-3m, not its usual form) and O₂ molecules."]}}], "functionals with a Hubbard U": [{"method": "PBE+U", "program": "our DFT code", "is_fitted_to_such_measurements": true, "notes": ["The reference energies of O₂, F₂, Cl₂ and each metal with a U, and most values of U, were fitted to measured formation enthalpies, which may have included this crystal's."], "values": {"formation energy": -2.985}, "volume_above_measured_percent": 2.7, "magnetic_order": "ferromagnetic, undecided", "vCPU_hours": 15, "longest_run": "Our DFT code, PBE+U relaxation (30 atoms, 144 k-points, spin-polarised, 5 steps): 8.4 min on 16 vCPUs (Intel Xeon)"}, {"method": "r²SCAN+U", "program": "our DFT code", "is_fitted_to_such_measurements": true, "notes": ["The reference energies of O₂, F₂, Cl₂ and each metal with a U, and most values of U, were fitted to measured formation enthalpies, which may have included this crystal's."], "values": {}, "volume_above_measured_percent": -1.2, "magnetic_order": "ferrimagnetic, undecided", "vCPU_hours": 8.6, "longest_run": "Our DFT code, r²SCAN+U single point (30 atoms, 320 k-points, spin-polarised): 6.2 min on 16 vCPUs (Intel Xeon)"}], "hybrid functionals": [{"method": "B3LYP", "program": "our DFT code", "values": {"formation energy": -3.076}, "volume_above_measured_percent": 0.8, "magnetic_order": "ferrimagnetic, undecided", "vCPU_hours": 25, "longest_run": "Our DFT code, B3LYP relaxation (30 atoms, 18 k-points, spin-polarised, 6 steps): 22 min on 16 vCPUs (AMD EPYC)", "notes_on_the_results": {"notes": ["Its formation energy is from hcp Ho (space group P6_3/mmc, with weak antiferromagnetic 5d moments in B3LYP), antiferromagnetic δ-Mn (space group Im-3m, not its usual form) and O₂ molecules."]}}, {"method": "HSE06", "program": "our DFT code", "values": {"formation energy": -2.888}, "volume_above_measured_percent": -1.8, "magnetic_order": "ferrimagnetic, undecided", "vCPU_hours": 23, "longest_run": "Our DFT code, HSE06 single point (30 atoms, 18 k-points, spin-polarised): 19 min on 16 vCPUs (Intel Xeon)", "notes_on_the_results": {"notes": ["Its formation energy is from hcp Ho (space group P6_3/mmc, with weak ferromagnetic 5d moments in HSE06), antiferromagnetic δ-Mn (space group Im-3m, not its usual form) and O₂ molecules."]}}, {"method": "HSEsol", "program": "our DFT code", "values": {"formation energy": -2.993}, "volume_above_measured_percent": -4.4, "magnetic_order": "ferrimagnetic, undecided", "vCPU_hours": 28, "longest_run": "Our DFT code, HSEsol relaxation (30 atoms, 18 k-points, spin-polarised, 5 steps): 43 min on 16 vCPUs (Intel Xeon)", "notes_on_the_results": {"notes": ["Its formation energy is from hcp Ho (space group P6_3/mmc, with weak ferromagnetic 5d moments in HSEsol), antiferromagnetic δ-Mn (space group Im-3m, not its usual form) and O₂ molecules."]}}, {"method": "PBE0", "program": "our DFT code", "values": {}, "volume_above_measured_percent": -1.8, "magnetic_order": "ferrimagnetic, undecided", "vCPU_hours": 24, "longest_run": "Our DFT code, PBE0 relaxation (30 atoms, 18 k-points, spin-polarised, 4 steps): 18 min on 16 vCPUs (Intel Xeon)", "notes_on_the_results": {"notes": ["Its formation energy is from hcp Ho (space group P6_3/mmc, with weak ferrimagnetic 5d moments in PBE0), antiferromagnetic δ-Mn (space group Im-3m, not its usual form) and O₂ molecules."]}}, {"method": "r²SCAN0", "program": "our DFT code", "values": {"formation energy": -3.088}, "volume_above_measured_percent": -2.9, "magnetic_order": "ferrimagnetic, undecided", "vCPU_hours": 20, "longest_run": "Our DFT code, r²SCAN0 relaxation (30 atoms, 18 k-points, spin-polarised, 5 steps): 13 min on 16 vCPUs (AMD EPYC)", "notes_on_the_results": {"notes": ["Its formation energy is from hcp Ho (space group P6_3/mmc, with weak ferromagnetic 5d moments in r²SCAN0), antiferromagnetic δ-Mn (space group Im-3m, not its usual form) and O₂ molecules."]}}, {"method": "r²SCANh", "program": "our DFT code", "values": {"formation energy": -3.091}, "volume_above_measured_percent": -2.4, "magnetic_order": "ferrimagnetic, undecided", "vCPU_hours": 17, "longest_run": "Our DFT code, r²SCANh relaxation (30 atoms, 18 k-points, spin-polarised, 5 steps): 9.3 min on 16 vCPUs (AMD EPYC)", "notes_on_the_results": {"notes": ["Its formation energy is from hcp Ho (space group P6_3/mmc, with weak ferromagnetic 5d moments in r²SCANh), antiferromagnetic δ-Mn (space group Im-3m, not its usual form) and O₂ molecules."]}}]}, "without_a_value": [{"methods": ["OFR2 in VASP"], "why": "Our set-up doesn't run it."}, {"methods": ["AM05 in VASP"], "why": "It ran, and gave no value of this that we count. Its report says: Elemental O couldn't be calculated in AM05, so there is no formation energy."}], "notes_on_the_results": {"notes_on_several_methods": [{"methods": ["BLYP", "PBE", "PBEsol", "revPBE", "RPBE", "BEEF-vdW"], "note": "Its formation energy is from hcp Ho (space group P6_3/mmc), α-Mn (space group I-43m, taken as ferrimagnetic, unlike the real metal) and O₂ molecules."}, {"methods": ["revPBE", "RPBE", "BEEF-vdW", "optB88-vdW", "revPBE+D3", "LAK", "revTPSS", "r²SCAN", "r²SCAN+D3", "r²SCAN+D4", "r²SCAN+rVV10", "SCAN", "r²SCAN+U", "B3LYP", "HSE06", "HSE06+D3", "HSEsol", "PBE0", "r²SCAN0", "r²SCANh"], "note": "Its ground state is ferrimagnetic by opposed spins, unequal in size or number, on sites that are all alike in the starting structure."}, {"methods": ["optB86b-vdW", "optB88-vdW", "PBE+D3", "rev-vdW-DF2", "revPBE+D3", "rVV10", "vdW-DF2", "revTPSS"], "note": "Its formation energy is from hcp Ho (space group P6_3/mmc), antiferromagnetic γ-Mn (space group I4/mmm, not its usual form) and O₂ molecules."}, {"methods": ["r²SCAN", "r²SCAN+rVV10", "r²SCAN+U"]}]}}